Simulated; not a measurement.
{"series": "The cleavage of C11b crystals on (1 1 2)", "what_changes": "the crystal", "about": "These values are gathered from the members' own records, and the series may have further members that aren't given here. A pair of members is compared in the methods that have both. The methods disagree on it if two put it in opposite orders, each by more than any stated margin, and it's otherwise too close to tell if one is within that margin. Signs are counted likewise. A percentage is null where the mean size is within the margin. Agreement between methods doesn't show that they're right.", "quantities": [{"quantity": "the lowest relaxed work of separation, in J/m²", "methods_and_checks": ["The work of separation is the energy to part the crystal at a cut, per unit area, and so is the sum of the two new faces' energies. The rigid one moves the two sides apart with no atom relaxed, and the traction is its slope with the opening. r²SCAN relaxed a member in VASP 6.6.1 (a patched build), and any other functional is a single point on its structures, strained to its own lattice but for HSE06 and r²SCAN+rVV10. The main method missed its check against published measurements, most of them taken from abstracts or at second hand: Griffith's toughness was off by 64% (1.3 MPa√m) at the median of 12 measured planes of metallic crystals, and too low in 9, as plastic flow adds to the real one, and the order was right in 60% of the pairs whose measurements differ by over 30%. The plane of lowest toughness was one that is seen to cleave most readily in 36 of 47 crystals."], "members": [{"member": "MoSi2", "r2SCAN": 5.08, "PBEsol": 5.55, "RPBE": 4.47, "r2SCAN+rVV10": 5.66}, {"member": "WSi2", "r2SCAN": 5.11, "PBEsol": 5.53, "RPBE": 4.44, "r2SCAN+rVV10": 5.71}], "agreement": {"margin": 0.03, "all methods": {"on_each_member's_sign": {"agree": 2, "disagree": 0}, "on_each_pair's_order": {"agree": 0, "disagree": 0, "too_close_to_tell": 1}}, "PBEsol against r2SCAN": {"on_each_member's_sign": {"agree": 2, "disagree": 0}, "on_each_pair's_order": {"agree": 0, "disagree": 0, "too_close_to_tell": 1}, "mean_difference": 0.445, "mean_absolute_difference_as_percent_of_the_mean_size": 8.7, "mean_absolute_difference_in_changes_between_members_as_percent_of_their_mean_size": 166.7}, "RPBE against r2SCAN": {"on_each_member's_sign": {"agree": 2, "disagree": 0}, "on_each_pair's_order": {"agree": 0, "disagree": 0, "too_close_to_tell": 1}, "mean_difference": -0.64, "mean_absolute_difference_as_percent_of_the_mean_size": 12.6, "mean_absolute_difference_in_changes_between_members_as_percent_of_their_mean_size": 200.0}, "r2SCAN+rVV10 against r2SCAN": {"on_each_member's_sign": {"agree": 2, "disagree": 0}, "on_each_pair's_order": {"agree": 0, "disagree": 0, "too_close_to_tell": 1}, "mean_difference": 0.59, "mean_absolute_difference_as_percent_of_the_mean_size": 11.6, "mean_absolute_difference_in_changes_between_members_as_percent_of_their_mean_size": 66.7}}}, {"quantity": "the rigid work of separation, in J/m²", "methods_and_checks": ["The work of separation is the energy to part the crystal at a cut, per unit area, and so is the sum of the two new faces' energies. The rigid one moves the two sides apart with no atom relaxed, and the traction is its slope with the opening. r²SCAN relaxed a member in VASP 6.6.1 (a patched build), and any other functional is a single point on its structures, strained to its own lattice but for HSE06 and r²SCAN+rVV10. The main method missed its check against published measurements, most of them taken from abstracts or at second hand: Griffith's toughness was off by 64% (1.3 MPa√m) at the median of 12 measured planes of metallic crystals, and too low in 9, as plastic flow adds to the real one, and the order was right in 60% of the pairs whose measurements differ by over 30%. The plane of lowest toughness was one that is seen to cleave most readily in 36 of 47 crystals."], "members": [{"member": "MoSi2", "r2SCAN": 5.64, "PBEsol": 6.02, "RPBE": 4.96, "r2SCAN+rVV10": 6.22}, {"member": "WSi2", "r2SCAN": 5.93, "PBEsol": 6.24, "RPBE": 5.18, "r2SCAN+rVV10": 6.53}], "agreement": {"margin": 0.03, "all methods": {"on_each_member's_sign": {"agree": 2, "disagree": 0}, "on_each_pair's_order": {"agree": 1, "disagree": 0}}, "PBEsol against r2SCAN": {"on_each_member's_sign": {"agree": 2, "disagree": 0}, "on_each_pair's_order": {"agree": 1, "disagree": 0}, "mean_difference": 0.345, "mean_absolute_difference_as_percent_of_the_mean_size": 6.0, "mean_absolute_difference_in_changes_between_members_as_percent_of_their_mean_size": 24.1}, "RPBE against r2SCAN": {"on_each_member's_sign": {"agree": 2, "disagree": 0}, "on_each_pair's_order": {"agree": 1, "disagree": 0}, "mean_difference": -0.715, "mean_absolute_difference_as_percent_of_the_mean_size": 12.4, "mean_absolute_difference_in_changes_between_members_as_percent_of_their_mean_size": 24.1}, "r2SCAN+rVV10 against r2SCAN": {"on_each_member's_sign": {"agree": 2, "disagree": 0}, "on_each_pair's_order": {"agree": 1, "disagree": 0}, "mean_difference": 0.59, "mean_absolute_difference_as_percent_of_the_mean_size": 10.2, "mean_absolute_difference_in_changes_between_members_as_percent_of_their_mean_size": 6.9}}}, {"quantity": "the peak of the rigid traction, in GPa", "methods_and_checks": ["The work of separation is the energy to part the crystal at a cut, per unit area, and so is the sum of the two new faces' energies. The rigid one moves the two sides apart with no atom relaxed, and the traction is its slope with the opening. r²SCAN relaxed a member in VASP 6.6.1 (a patched build), and any other functional is a single point on its structures, strained to its own lattice but for HSE06 and r²SCAN+rVV10. The main method missed its check against published measurements, most of them taken from abstracts or at second hand: Griffith's toughness was off by 64% (1.3 MPa√m) at the median of 12 measured planes of metallic crystals, and too low in 9, as plastic flow adds to the real one, and the order was right in 60% of the pairs whose measurements differ by over 30%. The plane of lowest toughness was one that is seen to cleave most readily in 36 of 47 crystals."], "members": [{"member": "MoSi2", "r2SCAN": 42.6, "PBEsol": 44.1, "RPBE": 39.0, "r2SCAN+rVV10": 43.7}, {"member": "WSi2", "r2SCAN": 45.6, "PBEsol": 46.3, "RPBE": 41.3, "r2SCAN+rVV10": 46.8}], "agreement": {"margin": 0.3, "all methods": {"on_each_member's_sign": {"agree": 2, "disagree": 0}, "on_each_pair's_order": {"agree": 1, "disagree": 0}}, "PBEsol against r2SCAN": {"on_each_member's_sign": {"agree": 2, "disagree": 0}, "on_each_pair's_order": {"agree": 1, "disagree": 0}, "mean_difference": 1.1, "mean_absolute_difference_as_percent_of_the_mean_size": 2.5, "mean_absolute_difference_in_changes_between_members_as_percent_of_their_mean_size": 26.7}, "RPBE against r2SCAN": {"on_each_member's_sign": {"agree": 2, "disagree": 0}, "on_each_pair's_order": {"agree": 1, "disagree": 0}, "mean_difference": -3.95, "mean_absolute_difference_as_percent_of_the_mean_size": 9.0, "mean_absolute_difference_in_changes_between_members_as_percent_of_their_mean_size": 23.3}, "r2SCAN+rVV10 against r2SCAN": {"on_each_member's_sign": {"agree": 2, "disagree": 0}, "on_each_pair's_order": {"agree": 1, "disagree": 0}, "mean_difference": 1.15, "mean_absolute_difference_as_percent_of_the_mean_size": 2.6, "mean_absolute_difference_in_changes_between_members_as_percent_of_their_mean_size": 3.3}}}, {"quantity": "Griffith's toughness at its least, in MPa√m", "methods_and_checks": ["The work of separation is the energy to part the crystal at a cut, per unit area, and so is the sum of the two new faces' energies. The rigid one moves the two sides apart with no atom relaxed, and the traction is its slope with the opening. r²SCAN relaxed a member in VASP 6.6.1 (a patched build), and any other functional is a single point on its structures, strained to its own lattice but for HSE06 and r²SCAN+rVV10. The main method missed its check against published measurements, most of them taken from abstracts or at second hand: Griffith's toughness was off by 64% (1.3 MPa√m) at the median of 12 measured planes of metallic crystals, and too low in 9, as plastic flow adds to the real one, and the order was right in 60% of the pairs whose measurements differ by over 30%. The plane of lowest toughness was one that is seen to cleave most readily in 36 of 47 crystals."], "members": [{"member": "MoSi2", "r2SCAN": 1.51}, {"member": "WSi2", "r2SCAN": 1.57}]}]}